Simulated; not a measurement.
{"reaction": "[RuO(HO₂)(O₂)(OH)(H₂O)₂] + H₂O₂ ⇌ [RuO(HO₂)₂(O₂)(H₂O)] + 2 H₂O", "what": "Exchange of hydroxide, oxide or water for H₂O₂, to give Ru(VI) with 3 × peroxide, at a net charge of 0", "ligand": {"name": "peroxide", "as_a_neutral_molecule": "H₂O₂", "SMILES_without_its_movable_protons,_and_with_its_donors_numbered": "[O-:1][O-:2]"}, "about": "An equilibrium in water at 25 °C and infinite dilution, of the sort that decides what wet etches, cleans and polishes dissolve and keep in solution. A complex here has one central atom, and is given in its lowest form found, with whatever number of bound waters that has. Ions and ligands are crossed to fill series, so many of these species would really precipitate, polymerise or react further, or form too slowly to be seen, and none of that is considered.", "series": ["Exchange of hydroxide, oxide or water for H₂O₂, to give M(VI) with 3 × peroxide, at a net charge of 0", "Exchange of hydroxide, oxide or water for L, with a charge of 0, to give Ru(VI) with 3 × L, at a net charge of 0", "Exchange of hydroxide, oxide or water for H₂O₂, to give Ru(VI) with n × peroxide, at a net charge of 0", "Exchange of hydroxide, oxide or water for H₂O₂, to give Ru(VI) with 3 × peroxide, at a net charge of q"], "method": {"solvent": "There are two models of the water, both inside a continuum. The fuller one gives each solute 12 explicit outer waters, beyond any that are bound to its centre. The other has no outer waters. The continuum has no hydrogen bonds, and hydrates small or highly charged ions too weakly, so without outer waters a reaction that neutralises charge is often too favourable by many powers of ten.", "structures": "The learned potential OrbMol-v2, with a cheap continuum and corrections from DFT, searched the number of bound waters, the donors, the protons' places, the shape and the conformation. The lowest forms were then relaxed in B3LYP-D4 by PySCF, in C-PCM water with SMD's radii, with def2-SVP on H to F, def2-TZVP on heavier atoms (less the main groups' f functions), and diffuse functions on N, chalcogens and halogens. They were ranked by their free energy in ωB97M-V, the main method, less 8 kJ/mol for each bound water, which is our estimate of its gain from outer waters. The lowest was given outer waters, as were any close second and any likely form with one or two more bound waters, which may last only among outer ones. The lowest of those was then taken, by that method and the potential's vibrations, or by DFT's own where those were in doubt. It's used in every method. The model with no outer waters uses the form from which that cluster was begun, which needn't be its own lowest. Except under its clusters, a species is described below as it is with no outer waters.", "outer_waters": "The learned potential searched about 250 arrangements of the outer waters on that form, and B3LYP-D4 relaxed the whole of the likeliest cluster in which the solute keeps its protons and ligands. Its vibrations are from one-sided differences of DFT's forces, less the potential's estimate of their anharmonic error. A solute X has the chemical potential of X(H₂O)₁₂, less that of (H₂O)₁₂ at a twelfth of the liquid's concentration. One minimum so stands for the liquid's many arrangements. Bound waters may come off as it relaxes, which leaves more than 12 outer ones, and those further ones are subtracted at water's own chemical potential. The solute's conformation isn't searched again among the waters, so it may keep an inner hydrogen bond that they would really open. A free ligand, or an ion with only water's ligands, usually has the mean of two or three independent searches. Any CCSD(T) value with outer waters is ωB97M-V's, plus what CCSD(T) changes in the reaction without them, in which each proton is for this counted as H₃O⁺ less H₂O. There is none if a species has another form among the waters.", "free_energies": "All methods share the terms for nuclear motion: a rigid rotor with B3LYP-D4's unscaled harmonic vibrations, from differences of its forces, with Grimme's free-rotor entropy for modes under about 100 cm⁻¹. Small imaginary wavenumbers, which waters' nearly free turns often give, count as real. The terms include the spin's multiplicity and the symmetry number, which for a complex and its clusters is that of its donors on the nearest ideal polyhedron, halved if it's chiral and its ligand isn't. A linear complex has the whole molecule's, if that is larger. Other forms, conformers and orbital degeneracy aren't counted. Solutes are at 1 mol/L, and water is the pure liquid.", "stand_ins": "So it searched again, with a closed-shell element standing in for the centre, for the outer waters of [RuO(HO₂)(O₂)(OH)(H₂O)], and for the outer waters of [RuO(HO₂)₂(O₂)(H₂O)]. DFT relaxed both results with the real element, and the second was taken if it was clearly lower or a new form.", "energies": "Final energies are single points by PySCF, in the def2-TZVPD basis with density fitting, in SMD's continuum of water at 25 °C, with SMD18's radii for Br and I and at least 2 Å for each metal. Elements past Kr have def2's scalar-relativistic core potentials, and there is no other relativity, no spin–orbit coupling and no counterpoise correction. The second continuum is C-PCM, with 1.2 times the van der Waals radii (1.32 Å for H, and at least 2.4 Å for metals) and no surface tensions. The values in a vacuum are on the same structures. There most ions with two or more negative charges don't bind their last electrons, which only the basis holds in. Open shells are unrestricted. Several fillings of the centre's open shell were tried where its levels lie close. ", "water": "With outer waters, a water molecule's chemical potential is the step from (H₂O)₁₂ to (H₂O)₁₃, by the means of about 16 searches of each. Without them, it's that of one molecule in the continuum, at 55.34 mol/L.", "properties": "Charges, spins and Wiberg's bond orders are of ωB97M-V's orbitals in SMD, in intrinsic atomic orbitals that are built on the free atoms' Hartree–Fock orbitals. The frontier levels are that calculation's too, where the lowest empty one is often a diffuse state, and the dipole is about the centre of mass.", "tests": "Of 464 species that were searched again with twice the starts, 13 came out over 14 kJ/mol lower with outer waters, which is 2.5 powers of ten in a constant, and 13 as much higher. The largest fall was 25 kJ/mol. Of 925 searches of outer waters on ions that had several, 1 ended over 25 kJ/mol above their middle one, or the lower of two. Such a stray is left out, but wouldn't be noticed in a complex with a ligand, which nearly always has only one. In 189 reactions with no outer waters, ωB97M-V/def2-QZVPPD was 2.9 kJ/mol from the main method on average (4.2% of their free energies' mean size). In 189 reactions with no outer waters, ωB97M-V by Psi4 was 0.9 kJ/mol from the main method on average (1.3% of their free energies' mean size).", "runs": "The runs below include those on rival forms, whose warnings needn't apply to the forms that are used."}, "doubts": ["Some of these results are doubtful; see the notes after them."], "results": [{"model": "with 12 outer waters", "equation": "[RuO(HO₂)(O₂)(OH)(H₂O)₂] + H₂O₂ ⇌ [RuO(HO₂)₂(O₂)(H₂O)] + 2 H₂O", "known_error": "We found too few measured constants of this sort to check it. As a rough guide, this is the check of our binding constants. Against 553 binding constants that were measured, or follow from measured constants, ωB97M-V's values with 12 outer waters were 2.5 powers of ten off on average (50% of their mean size), with a mean error of +1.8.", "scatter": "Independent searches of one solute's outer waters scatter by about 6 kJ/mol, which here is a standard deviation of about 1.5 in the value.", "log₁₀ K of exchange": {"ωB97M-V": 2.1, "PBE0-D3(BJ)": 6.5, "r²SCAN-D4": 5.7}, "agreement": "The 3 methods agree in sign, and span 4.4, or 210% of ωB97M-V's value. They share the structures and the model of the water, whose errors aren't in that spread."}, {"model": "with no outer waters", "equation": "[RuO(HO₂)(O₂)(OH)(H₂O)] + H₂O₂ ⇌ [RuO(HO₂)₂(O₂)(H₂O)] + H₂O", "known_error": "We found too few measured constants of this sort to check it. As a rough guide, this is the check of our binding constants. Against 553 binding constants that were measured, or follow from measured constants, ωB97M-V's values with no outer waters were 9.3 powers of ten off on average (185% of their mean size), with a mean error of +9.3.", "log₁₀ K of exchange": {"ωB97M-V": 0.7, "PBE0-D3(BJ)": 1.8, "r²SCAN-D4": 3.1, "LC-ωPBE-D3(BJ)": 0.6}, "agreement": "The 4 methods agree in sign, and span 2.5. They share the structures and the model of the water, whose errors aren't in that spread.", "in_another_continuum": {"ωB97M-V in C-PCM": 0.9}}], "free_energy's_parts_kJ_per_mol": {"ωB97M-V energy in a vacuum": -3.6, "ωB97M-V SMD solvation": -13.2, "B3LYP-D4 nuclear motion, with spin and symmetry": 12.5, "total with no outer waters": -4.2, "ωB97M-V change to the model with outer waters": -7.5, "total with 12 outer waters": -11.7}, "species": [{"species": "[RuO(HO₂)(O₂)(OH)(H₂O)]", "spin": "triplet", "spins_tried": ["triplet", "singlet"], "ωB97M-V_⟨S²⟩": 2.012, "coordination_number": 5, "shape": "trigonal bipyramidal", "opposite_each_other": ["H₂O and O of O₂"], "bonds_to_the_centre": [{"donor": "O of HO₂", "B3LYP-D4_lengths_Å": [1.866], "ωB97M-V_bond_orders": [0.74]}, {"donor": "O of O₂", "B3LYP-D4_lengths_Å": [2.016], "ωB97M-V_bond_orders": [0.49]}, {"donor": "O", "B3LYP-D4_lengths_Å": [1.689], "ωB97M-V_bond_orders": [1.64]}, {"donor": "OH", "B3LYP-D4_lengths_Å": [1.866], "ωB97M-V_bond_orders": [0.74]}, {"donor": "H₂O", "B3LYP-D4_lengths_Å": [2.149], "ωB97M-V_bond_orders": [0.25]}], "ωB97M-V_charges_e": {"Ru": 1.63, "O₂": -0.57, "HO₂": -0.35, "O": -0.5, "OH": -0.37, "H₂O": 0.17}, "ωB97M-V_spin_on_the_centre": 0.53, "the_ligands'_movable_protons_are_on": {"O": 1}, "most_positive_proton": {"on": "O", "ωB97M-V_charge_e": 0.444, "B3LYP-D4_bond_length_Å": 0.974}, "ωB97M-V_levels_eV": {"highest filled": -9.274, "lowest empty": -1.4}, "ωB97M-V_dipole_D": 9.63, "ωB97M-V_SMD_solvation_energy_kJ_per_mol": -109.6, "B3LYP-D4_zero_point_energy_kJ_per_mol": 171.7, "symmetry_number": 0.5, "searched": {"relaxations by the learned potential": 352, "constitutions ranked by DFT": 61, "forms that DFT began to relax": 18}, "other_forms": [{"form": "[RuO(O₂)₂(H₂O)₃]", "spin": "triplet", "shape": "octahedral", "donors": {"O of O₂": 2, "O": 1, "H₂O": 3}, "free_energy_above_it_with_no_outer_waters_kJ_per_mol": {"ωB97M-V": 25.9, "PBE0-D3(BJ)": 45.8, "r²SCAN-D4": 71.7, "LC-ωPBE-D3(BJ)": 22.0}}, {"form": "[RuO(HO₂)₂(OH)₂]", "spin": "singlet", "shape": "trigonal bipyramidal", "donors": {"O of HO₂": 2, "O": 1, "OH": 2}, "the_ligands'_movable_protons_are_on": {"O": 2}, "free_energy_above_it_with_no_outer_waters_kJ_per_mol": {"ωB97M-V": 30.4, "PBE0-D3(BJ)": 15.1, "r²SCAN-D4": -21.0, "LC-ωPBE-D3(BJ)": 43.6}}], "forms_compared_with_outer_waters": {"about": "Each is from its own search, and as DFT left it. Their free energies are by ωB97M-V and the learned potential's vibrations, and are unsure by about 10 kJ/mol. ", "forms": [{"form": "[RuO(HO₂)(O₂)(OH)(H₂O)₂]", "spin": "triplet", "shape": "octahedral", "donors": {"O of O₂": 1, "O of HO₂": 1, "O": 1, "OH": 1, "H₂O": 2}, "the_ligands'_movable_protons_are_on": {"O": 1}, "free_energy_kJ_per_mol": 0}, {"form": "[RuO(HO₂)(O₂)(OH)(H₂O)]", "spin": "triplet", "shape": "trigonal bipyramidal", "donors": {"O of O₂": 1, "O of HO₂": 1, "O": 1, "OH": 1, "H₂O": 1}, "the_ligands'_movable_protons_are_on": {"O": 1}, "free_energy_kJ_per_mol": 4}]}, "its_clusters_with_outer_waters": [{"its_form_in_this_cluster": {"form": "[RuO(HO₂)(O₂)(OH)(H₂O)₂]", "spin": "triplet", "shape": "octahedral", "donors": {"O of O₂": 1, "O of HO₂": 1, "O": 1, "OH": 1, "H₂O": 2}, "the_ligands'_movable_protons_are_on": {"O": 1}}, "hydrogen_bonds_given_to_the_outer_waters": 4, "hydrogen_bonds_taken_from_them": 4, "ωB97M-V_charge_on_them_e": 0.16, "B3LYP-D4_bonds_to_the_centre_Å": {"O of HO₂": [1.909], "O of O₂": [2.05], "O": [1.694], "OH": [1.921], "H₂O": [2.105, 2.293]}, "ωB97M-V_chemical_potential_less_that_with_no_outer_waters_kJ_per_mol": 4.0}]}, {"species": "H₂O₂", "spin": "singlet", "the_ligands'_movable_protons_are_on": {"O": 2}, "most_positive_proton": {"on": "O", "ωB97M-V_charge_e": 0.427, "B3LYP-D4_bond_length_Å": 0.975}, "ωB97M-V_most_negative_donor's_charge_e": -0.43, "ωB97M-V_levels_eV": {"highest filled": -11.226, "lowest empty": 1.436}, "ωB97M-V_dipole_D": 2.77, "ωB97M-V_SMD_solvation_energy_kJ_per_mol": -37.8, "B3LYP-D4_zero_point_energy_kJ_per_mol": 68.7, "symmetry_number": 2, "searched": {"relaxations by the learned potential": 88, "constitutions ranked by DFT": 1, "forms that DFT began to relax": 1}, "its_clusters_with_outer_waters": [{"hydrogen_bonds_given_to_the_outer_waters": 2, "hydrogen_bonds_taken_from_them": 3, "ωB97M-V_charge_on_them_e": 0.06, "ωB97M-V_chemical_potential_less_that_with_no_outer_waters_kJ_per_mol": 17.4}, {"hydrogen_bonds_given_to_the_outer_waters": 2, "hydrogen_bonds_taken_from_them": 3, "ωB97M-V_charge_on_them_e": 0.05, "ωB97M-V_chemical_potential_less_that_with_no_outer_waters_kJ_per_mol": 14.0}, {"hydrogen_bonds_given_to_the_outer_waters": 2, "hydrogen_bonds_taken_from_them": 3, "ωB97M-V_charge_on_them_e": 0.04, "ωB97M-V_chemical_potential_less_that_with_no_outer_waters_kJ_per_mol": 11.1}]}, {"species": "[RuO(HO₂)₂(O₂)(H₂O)]", "spin": "triplet", "spins_tried": ["triplet", "singlet"], "ωB97M-V_⟨S²⟩": 2.013, "coordination_number": 5, "shape": "trigonal bipyramidal", "opposite_each_other": ["H₂O and O of O₂"], "bonds_to_the_centre": [{"donor": "O of HO₂", "B3LYP-D4_lengths_Å": [1.869, 1.87], "ωB97M-V_bond_orders": [0.73, 0.73]}, {"donor": "O of O₂", "B3LYP-D4_lengths_Å": [2.035], "ωB97M-V_bond_orders": [0.47]}, {"donor": "O", "B3LYP-D4_lengths_Å": [1.689], "ωB97M-V_bond_orders": [1.64]}, {"donor": "H₂O", "B3LYP-D4_lengths_Å": [2.145], "ωB97M-V_bond_orders": [0.26]}], "ωB97M-V_charges_e": {"Ru": 1.6, "HO₂, on average": -0.35, "O₂": -0.56, "H₂O": 0.16, "O": -0.49}, "ωB97M-V_spin_on_the_centre": 0.51, "the_ligands'_movable_protons_are_on": {"O": 2}, "most_positive_proton": {"on": "O", "ωB97M-V_charge_e": 0.436, "B3LYP-D4_bond_length_Å": 0.978}, "ωB97M-V_levels_eV": {"highest filled": -9.23, "lowest empty": -1.65}, "ωB97M-V_dipole_D": 13.55, "ωB97M-V_SMD_solvation_energy_kJ_per_mol": -129.8, "B3LYP-D4_zero_point_energy_kJ_per_mol": 180.0, "symmetry_number": 1, "searched": {"relaxations by the learned potential": 440, "constitutions ranked by DFT": 58, "forms that DFT began to relax": 18}, "other_forms": [{"form": "[RuO(HO₂)₂(O₂)(H₂O)₂]", "spin": "triplet", "shape": "octahedral", "donors": {"O of HO₂": 2, "O of O₂": 1, "H₂O": 2, "O": 1}, "the_ligands'_movable_protons_are_on": {"O": 2}, "free_energy_above_it_with_no_outer_waters_kJ_per_mol": {"ωB97M-V": 8.6, "PBE0-D3(BJ)": 17.6, "r²SCAN-D4": 5.7, "LC-ωPBE-D3(BJ)": 15.7}}, {"form": "[RuO(HO₂)₂(O₂)]", "spin": "singlet", "shape": "trigonal bipyramidal", "donors": {"O of O₂": 2, "O of HO₂": 2, "O": 1}, "the_ligands'_movable_protons_are_on": {"O": 2}, "free_energy_above_it_with_no_outer_waters_kJ_per_mol": {"ωB97M-V": 4.6, "PBE0-D3(BJ)": -2.9, "r²SCAN-D4": -30.8, "LC-ωPBE-D3(BJ)": 14.7}}], "B3LYP-D4_harmonic_wavenumbers_cm⁻¹": "62 73 120 136 168 178 191 222 230 255 275 299 312 336 339 372 393 528 619 623 666 790 882 892 928 1231 1357 1361 1540 3638 3682 3684 3713", "B3LYP-D4_atoms_Å": "Ru 0.000 0.000 0.000; O -0.291 -0.272 2.791; O -0.296 -0.994 1.555; O 0.137 -1.873 -2.143; O -0.164 -1.824 -0.887; O 1.632 0.198 -0.891; O 2.391 1.375 -0.591; O 0.304 1.806 1.116; O -1.367 0.632 -0.765; H 0.531 -0.591 3.213; H 3.153 1.010 -0.100; H 0.278 1.594 2.070; H 1.194 2.158 0.916", "forms_compared_with_outer_waters": {"about": "Each is from its own search, and as DFT left it. Their free energies are by ωB97M-V and the learned potential's vibrations, and are unsure by about 10 kJ/mol. ", "forms": [{"form": "[RuO(HO₂)₂(O₂)(H₂O)]", "spin": "triplet", "shape": "trigonal bipyramidal", "donors": {"O of HO₂": 2, "O of O₂": 1, "H₂O": 1, "O": 1}, "the_ligands'_movable_protons_are_on": {"O": 2}, "free_energy_kJ_per_mol": 0}, {"form": "[RuO(HO₂)₂(O₂)(H₂O)₂]", "spin": "triplet", "shape": "octahedral", "donors": {"O of HO₂": 2, "O of O₂": 1, "H₂O": 2, "O": 1}, "the_ligands'_movable_protons_are_on": {"O": 2}, "free_energy_kJ_per_mol": 61}]}, "its_clusters_with_outer_waters": [{"hydrogen_bonds_given_to_the_outer_waters": 3, "hydrogen_bonds_taken_from_them": 2, "ωB97M-V_charge_on_them_e": 0.29, "B3LYP-D4_bonds_to_the_centre_Å": {"O of HO₂": [1.864, 1.874], "O of O₂": [2.043], "O": [1.694], "H₂O": [2.127]}, "ωB97M-V_chemical_potential_less_that_with_no_outer_waters_kJ_per_mol": 1.6}], "the_first_cluster's_B3LYP-D4_atoms_Å": "Ru 0.000 0.000 0.000; O -0.859 0.627 2.610; O -0.216 -0.356 1.817; O 1.516 -2.195 -1.019; O 0.896 -1.836 0.060; O 1.590 0.658 -0.742; O 1.706 2.068 -0.934; O -0.768 1.983 0.000; O -1.227 -0.525 -1.044; H -0.080 1.193 2.945; H 2.171 2.366 -0.067; H -1.100 2.484 0.818; H -0.051 2.520 -0.400; O 3.126 5.463 1.477; H 2.259 5.827 1.789; H 3.272 5.867 0.609; O -1.280 5.909 0.549; H -0.526 6.155 1.143; H -0.882 5.772 -0.324; O -3.611 0.114 2.460; H -2.657 0.276 2.611; H -3.975 -0.091 3.334; O 0.768 8.860 3.528; H 1.303 8.902 4.337; H -0.110 9.169 3.803; O -1.796 3.546 1.812; H -1.705 4.393 1.305; H -2.748 3.274 1.730; O 0.709 6.350 2.379; H 0.381 5.700 3.044; H 0.716 7.229 2.826; O 2.827 2.744 1.280; H 2.229 2.501 2.028; H 2.942 3.725 1.344; O -4.285 2.554 1.332; H -4.072 2.406 0.382; H -4.145 1.674 1.752; O -0.301 4.300 3.927; H -0.757 4.430 4.772; H -0.992 4.009 3.277; O 1.151 2.070 3.367; H 1.664 1.676 4.116; H 0.729 2.896 3.709; O -3.323 2.104 -1.270; H -3.362 2.883 -1.845; H -2.390 2.057 -0.974; O 2.619 0.880 5.342; H 2.161 0.799 6.195; H 3.432 1.368 5.549"}], "notes_on_the_results": {"doubts": ["[RuO(HO₂)(O₂)(OH)(H₂O)]: Its O₂ has a spin population of 1.0 in ωB97M-V, and so is largely a radical. The centre's oxidation state is only formal.", "[RuO(HO₂)(O₂)(OH)(H₂O)]: In a cluster with outer waters: Its O₂ has a spin population of 1.0 in ωB97M-V, and so is largely a radical. The centre's oxidation state is only formal.", "[RuO(HO₂)₂(O₂)(H₂O)]: Its O₂ has a spin population of 1.0 in ωB97M-V, and so is largely a radical. The centre's oxidation state is only formal.", "[RuO(HO₂)₂(O₂)(H₂O)]: In a cluster with outer waters: It has an imaginary wavenumber of 167i cm⁻¹, which was counted as real, so it may not be a minimum.", "[RuO(HO₂)₂(O₂)(H₂O)]: In a cluster with outer waters: Its O₂ has a spin population of 1.0 in ωB97M-V, and so is largely a radical. The centre's oxidation state is only formal."]}, "run_times": ["a search by a learned potential (OrbMol-v2, with a cheap continuum), with single points and forces by B3LYP-D4 in C-PCM water in PySCF, 2 runs (15 atoms): 415 to 1,739 s each on 8 vCPUs (AMD EPYC, Intel Xeon).", "relaxation of the likeliest forms by B3LYP-D4 in C-PCM water, in PySCF, 4 runs (12 to 19 atoms): 403 to 2,127 s each on 8 vCPUs (AMD EPYC).", "a search by a learned potential (OrbMol-v2, with a cheap continuum), with single points by B3LYP-D4 in C-PCM water in PySCF, 2 runs (3 to 4 atoms): 18 to 24 s each on 8 vCPUs (AMD EPYC, Intel Xeon).", "relaxation of the likeliest forms by B3LYP-D4 in C-PCM water, in PySCF, 2 runs (3 to 4 atoms): 17 to 22 s each on 4 vCPUs (AMD EPYC).", "vibrations by B3LYP-D4 in C-PCM water, in PySCF, 3 runs (3 to 10 atoms): 5 to 274 s each on 4 vCPUs (AMD EPYC).", "def2-TZVPD single points in PySCF, in four functionals in SMD water, and in ωB97M-V also in C-PCM and a vacuum, 17 runs (3 to 16 atoms): 11 to 650 s each on 4 vCPUs (AMD EPYC, Intel Xeon).", "vibrations by B3LYP-D4 in C-PCM water, in PySCF, 5 runs (12 to 16 atoms): 96 to 360 s each on 16 vCPUs (AMD EPYC).", "a search for forms with more bound waters by a learned potential (OrbMol-v2, with a cheap continuum), with single points by B3LYP-D4 in C-PCM water in PySCF (15 atoms): 97 s on 8 vCPUs (Intel Xeon).", "a search of outer waters by a learned potential (OrbMol-v2, with a cheap continuum), 7 runs (40 to 52 atoms): 629 to 1,174 s each on 32 vCPUs (AMD EPYC).", "relaxation with outer waters by B3LYP-D4 in C-PCM water, in PySCF, 11 runs (40 to 52 atoms): 251 to 6,048 s each on 16 vCPUs (AMD EPYC, Intel Xeon).", "a search of outer waters by a learned potential (OrbMol-v2, with a cheap continuum), with a closed-shell stand-in for the centre, 4 runs (48 to 52 atoms): 1,347 to 2,284 s each on 32 vCPUs (AMD EPYC).", "def2-TZVPD single points in PySCF, in three functionals in SMD water, 3 runs (48 to 51 atoms): 1,703 to 2,118 s each on 16 vCPUs (AMD EPYC).", "vibrations with outer waters by B3LYP-D4 in C-PCM water, in PySCF, 9 runs (40 to 51 atoms): 796 to 2,151 s each on 32 vCPUs (AMD EPYC).", "def2-TZVPD single points in PySCF, in three functionals in SMD water, 3 runs (40 atoms): 822 to 1,223 s each on 8 vCPUs (AMD EPYC).", "a search by a learned potential (OrbMol-v2, with a cheap continuum), with single points and forces by B3LYP-D4 in C-PCM water in PySCF, 2 runs (19 atoms): 371 to 1,389 s each on 16 vCPUs (AMD EPYC).", "def2-TZVPD single points in PySCF, in three functionals in SMD water (52 atoms): 1,540 s on 32 vCPUs (AMD EPYC)."]}